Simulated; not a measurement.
{"formula": "RhTe2", "space_group": "P-3m1", "property": "phonon spectrum", "method": {"name": "harmonic phonons by finite displacements in r²SCAN+rVV10", "program": "The DFT code for the forces and phonopy 4.13 for the interpolation, with our own scripts for the force constants and sums", "known_error": "In our tests on crystals that r²SCAN makes metals without moments, the entropy at 298 K was typically 2% from the measured one and at worst 13% too low (13 crystals), the highest optical frequency at Γ, without any longitudinal shift, typically 4% and at worst 14% (14), and the zone's boundary wasn't tested."}, "notes": ["The force constants are from frozen waves at 8 distinct wavevectors, on a superlattice that is at least 10 Å across.", "The electrons are smeared by 0.15 eV, which weakens any anomaly that comes from the Fermi surface.", "The sums over the modes are given whether or not the crystal survives to each temperature, and leave out anharmonicity, thermal expansion and the electrons' part.", "The k-points can move a metal's low modes far: in our tests a denser mesh raised one by half in one metal, and made a large imaginary one real in another.", "An instability that the Fermi surface causes between the calculated wavevectors could be missed, as could a weak one to a uniform strain.", "The Debye temperature is that of a Debye spectrum with the same mean frequency, and can lie far from the usual one, which rests on the sound waves.", "The dispersion's lines are in the reciprocal axes of the conventional cell, and run from Γ up to the wave that doubles the primitive cell. A point with * is interpolated, which is least sure for the lowest branches, and can make a real mode imaginary.", "The values leave out spin–orbit coupling.", "The remaining notes are on the crystal's structure and ground state.", "A real form can lie above another if it is made at high pressure or temperature. DFT can also misrank two forms, as r²SCAN puts rutile above anatase, and hcp Co above bcc."], "caution": "Some of these results are doubtful; see the notes after them.", "structure": {"cell": {"a": 3.922, "c": 5.405}, "sites": [["Rh", "1a", 0, 0, 0], ["Te", "2d", "1/3", "2/3", 0.254]], "relaxed_in": "r²SCAN+rVV10", "starting_structure": "a calculated one from the Materials Project"}, "values": {"has_imaginary_modes": false, "highest_frequency_cm-1": 198, "optical_frequencies_at_gamma_cm-1": [118, 118, 147, 177, 193, 193], "frequencies_at_zone_boundary_cm-1": {"A": [32, 32, 59, 119, 119, 138, 183, 183, 190], "L": [60, 64, 112, 121, 122, 154, 172, 190, 193], "M": [80, 82, 104, 118, 120, 150, 178, 181, 198]}, "dispersion_cm-1": {"(ζ, 0, 0)": {"ζ = 0": [0, 0, 0, 118, 118, 147, 177, 193, 193], "ζ = 1/8*": [21, 24, 44, 116, 122, 146, 172, 189, 191], "ζ = 1/4": [45, 46, 79, 117, 131, 144, 165, 184, 186], "ζ = 3/8*": [68, 72, 96, 120, 127, 147, 172, 182, 191], "ζ = 1/2": [80, 82, 104, 118, 120, 150, 178, 181, 198]}, "(ζ, ζ, 0)": {"ζ = 0": [0, 0, 0, 118, 118, 147, 177, 193, 193], "ζ = 1/6*": [39, 65, 84, 121, 129, 145, 165, 183, 187], "ζ = 1/4": [63, 93, 94, 124, 130, 148, 171, 189, 191], "ζ = 1/3*": [84, 84, 97, 130, 130, 151, 174, 192, 192], "ζ = 1/2": [80, 82, 104, 118, 120, 150, 178, 181, 198]}, "(0, 0, ζ)": {"ζ = 0": [0, 0, 0, 118, 118, 147, 177, 193, 193], "ζ = 1/8*": [12, 12, 22, 118, 118, 146, 179, 192, 192], "ζ = 1/4*": [22, 22, 41, 118, 118, 143, 184, 188, 188], "ζ = 3/8*": [29, 29, 54, 119, 119, 139, 185, 185, 188], "ζ = 1/2": [32, 32, 59, 119, 119, 138, 183, 183, 190]}}, "density_of_states": {"bin_width_cm-1": 10, "percent_of_modes": [0, 0, 1, 2, 3, 4, 6, 6, 5, 4, 2, 6, 13, 4, 9, 1, 3, 8, 16, 6]}, "mean_frequency_cm-1": 128, "mean_frequency_by_element_cm-1": {"Rh": 153, "Te": 115}, "debye_temperature_of_the_mean_frequency_K": 245, "widest_gap_cm-1": 11, "branch_groups": [{"branches": 6, "range_cm-1": [0, 154], "kinetic_energy_percent": {"Te": 87, "Rh": 13}}, {"branches": 3, "range_cm-1": [165, 198], "kinetic_energy_percent": {"Rh": 73, "Te": 27}}], "zero_point_energy_meV_per_atom": 23.8, "vibrational_free_energy_meV_per_atom": {"50 K": 23, "100 K": 17, "200 K": -7, "298 K": -43, "600 K": -198, "1000 K": -462}, "vibrational_entropy_J_per_K_mol_atoms": {"50 K": 5.6, "100 K": 15.7, "200 K": 30.4, "298 K": 39.9, "600 K": 57.0, "1000 K": 69.6}, "isochoric_heat_capacity_J_per_K_mol_atoms": {"50 K": 10.1, "100 K": 18.6, "200 K": 23.1, "298 K": 24.1, "600 K": 24.7, "1000 K": 24.9}, "isochoric_specific_heat_at_298_K_J_per_g_K": 0.202, "mean_on_site_force_constant_N_per_m": {"Rh": 158, "Te": 113}, "rms_displacement_along_one_axis_at_298_K_Å": {"Rh": 0.093, "Te": 0.097}, "rms_displacement_along_one_axis_at_0_K_Å": {"Rh": 0.037, "Te": 0.038}, "rms_displacement_by_axis_at_298_K_Å": {"Rh": {"c": 0.095, "perpendicular to c": 0.092}, "Te": {"c": 0.102, "perpendicular to c": 0.095}}}, "ground_state": {"method": "r²SCAN+rVV10", "program": "dft", "energy_above_hull_meV_per_atom": 38, "magnetic_order": "none"}, "notes_on_the_results": {"notes": ["The zone's boundary is listed only where a wave doubles the cell. The softest mode there has 74% of its kinetic energy on Te and 26% on Rh, and moves the atoms mostly perpendicular to c.", "The displacements are rough, since they rest on long waves that slide layers, chains or molecules past one another.", "The remaining notes are on the crystal's structure and ground state.", "The crystal lies 38 meV per atom above another structure of this formula, one built by analogy with a form of IrTe₂, in space group C2/m."]}, "run_times": {"this_property": ["r²SCAN+rVV10 single point (3 atoms, 2,304 k-points): 14 s on 4 vCPUs (AMD EPYC).", "r²SCAN+rVV10 single point, 26 runs: from 17 s (3 atoms, 2,304 k-points) to 76 s (12 atoms, 576 k-points) on 16 vCPUs (AMD EPYC), summing to 19 min.", "phonopy, phonon spectrum and thermal properties from given force constants (3 atoms): 2 s on 4 vCPUs (AMD EPYC).", "phonopy, phonon density of states from given force constants (3 atoms): 2 s on 4 vCPUs (AMD EPYC).", "phonopy, phonon dispersion from given force constants (3 atoms): 2 s on 4 vCPUs (AMD EPYC).", "Together these used 5.0 vCPU-hours."]}}